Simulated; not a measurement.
{"formula": "BaCaTe2", "space_group": "P6_3/mmc", "property": "orbital make-up of the electronic states", "method": {"name": "r²SCAN+rVV10, with Löwdin's projections of the states", "program": "our DFT code", "known_error": "In our tests on 61 crystals, our DFT code and VASP agreed within 0.05 eV on a centre and 1 point on a share nine times in ten, but another choice of orbitals often changes a share by 10 to 60% of itself, and typically moves a centre by 0.1 eV, or by 0.3 for an early metal's d and 0.7 for a metal's p."}, "notes": ["Our DFT code projects the states on free atoms' orbitals, made orthogonal by Löwdin's method, and our own script averages over energy, so counts and shares are approximate.", "A shell's centre is the mean energy of the middle 80% of its filled states, over all its element's atoms, and its marks are the means around their 10% and 90% points. Its count includes its share of the bonds, so a formally empty shell has one too.", "Energies are from the valence-band top, and states are counted down to −17 eV. A shell may have gaps between its marks, so its centre is a mean and needn't be a level. Weight in a distant band can pull a mark far out, and the centre too.", "The shares of the highest filled and the lowest empty state are means over any states that are degenerate with them. Those within 0.3 eV can differ, since a flatter band nearby can outweigh that state.", "The rest of the states lies in shells that aren't named, such as most elements' outer s, or in no orbital, as between the atoms. Most metals' empty p shells aren't projected on, so their neighbours' counts and shares take in part of that weight.", "The empty d shells of Ba and Ca are projected on for the shares, and not for the counts.", "The d shells of Ba and Ca are wide enough to take in part of the neighbours' states, so their weight in the filled states can be too high.", "These states are calculated without spin–orbit coupling, which would split Ba 5p and Te 5p.", "The remaining notes are on the crystal's structure and ground state.", "The gap in r²SCAN+rVV10 is typically 20 to 30% too narrow, by our tests.", "With spin–orbit coupling a gap in r²SCAN+rVV10 is usually too narrow, so it needn't be nearer the real one than the gap without."], "caution": "The crystal's structure or ground state is in some doubt; see the notes after the results.", "values": {"filled_shells": {"Ba 5p": {"electrons_per_atom": 6.0, "centre_eV": -13.07, "lower_mark_eV": -13.3, "upper_mark_eV": -12.6}, "Te 5s": {"electrons_per_atom": 1.9, "centre_eV": -9.88, "lower_mark_eV": -10.4, "upper_mark_eV": -9.7}, "Te 5p": {"electrons_per_atom": 5.4, "centre_eV": -1.52, "lower_mark_eV": -2.5, "upper_mark_eV": -0.8}}, "shares_within_0.3_eV_of_the_valence_band_top_percent": {"Te 5p": 91, "Ba 5d": 4, "Ca 3d": 1, "the rest": 2}, "shares_within_0.3_eV_of_the_conduction_band_bottom_percent": {"Ba 5d": 59, "Ca 3d": 28, "Te 5p": 4, "Te 5s": 1, "the rest": 9}, "shares_of_the_highest_filled_state_percent": {"Te 5p": 97, "the rest": 2}, "shares_of_the_lowest_empty_state_percent": {"Ba 5d": 58, "Ca 3d": 32, "Te 5p": 2, "Te 5s": 1, "the rest": 8}}, "structure": {"cell": {"a": 4.653, "c": 15.819}, "sites": [["Ba", "2c", "1/3", "2/3", 0.25], ["Ca", "2a", 0, 0, 0], ["Te", "4f", "1/3", "2/3", 0.6113]], "relaxed_in": "r²SCAN+rVV10", "starting_structure": "a calculated one from the Alexandria database"}, "ground_state": {"method": "r²SCAN+rVV10", "program": "our DFT code", "energy_above_hull_meV_per_atom": 52, "magnetic_order": "none"}, "notes_on_the_results": {"notes": ["The highest energy at which Ba 5p holds most of the states is −12.92 eV, and the next band begins 2.40 eV above that.", "The remaining notes are on the crystal's structure and ground state.", "Another structure of this formula, one from Alexandria in space group R-3m, lies 27 meV per atom below the crystal."]}, "run_times": {"this_property": ["Our DFT code, r²SCAN+rVV10 single point with density of states, 2 runs (8 atoms, 108 k-points, 784-point k-mesh for the density of states): 19 to 21 s each on 16 vCPUs (Intel Xeon).", "Of these, the runs added for the analysis of the shells (methods run: r²SCAN+rVV10) used 5.1 vCPU-minutes.", "Of these, the runs added for the analysis of the band edges (methods run: r²SCAN+rVV10) used 5.6 vCPU-minutes.", "A calculation may also rest on runs that weren't added for it."]}}